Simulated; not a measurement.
{"formula": "Rb3K5Br8", "space_group": "R-3m", "property": "refractive index and optical absorption", "method": {"name": "r²SCAN+rVV10 by independent particles, moved to HSE06's gap, without excitons, local fields, phonons or spin–orbit coupling", "program": "dft", "known_error": "In our tests on 54 crystals with direct gaps over 1.2 eV, it missed the refractive index measured below the gap by 3% on average, while Abbe numbers were about a quarter too high, and absorption near the edge was often only half the measured."}, "notes": ["The onsets rest on HSE06's gap, which is too narrow in such halides, and leave out excitons, which lower a real edge and so take back part of that error. In our tests on five, that gap lay from 1.5 eV under the measured edge of absorption to 0.3 above it.", "The remaining notes are on the crystal's structure and ground state.", "The gap of a halide in r²SCAN+rVV10 is typically 25 to 35% too narrow, by our tests."], "caution": "Some of these results are doubtful; see the notes after them.", "structure": {"cell": {"a": 9.409, "c": 23.094}, "sites": [["Rb", "9d", 0.5, 0, 0.5], ["K", "3a", 0, 0, 0], ["K", "3b", 0, 0, 0.5], ["K", "9e", 0.5, 0, 0], ["Br", "6c", 0, 0, 0.2544], ["Br", "18h", 0.1638, 0.8362, 0.5862]], "relaxed_in": "r²SCAN+rVV10", "starting_structure": "a calculated one from the Alexandria database"}, "values": {"refractive_index_at_long_wavelengths": 1.61, "electronic_permittivity": 2.58, "refractive_index_at_589_nm": 1.63, "birefringence_at_long_wavelengths": 0.0, "birefringence_at_589_nm": 0.0, "abbe_number": 39, "onset_of_direct_absorption_at_1_per_μm_eV": 5.61, "onset_above_band_gap_eV": 0.01, "onset_of_direct_absorption_at_10_per_μm_eV": 6.37, "direct_absorption_at_589_nm_per_μm": 0, "efficiency_of_an_ideal_solar_cell_0.5_μm_thick_by_direct_absorption_percent": 0.0}, "ground_state": {"method": "r²SCAN+rVV10", "program": "dft", "energy_above_hull_meV_per_atom": 4, "magnetic_order": "none"}, "notes_on_the_results": {"notes": ["Every transition is moved up by 0.65 eV, which makes the least direct gap 5.60 eV, as in HSE06. That is also its band gap.", "The transition across r²SCAN+rVV10's least direct gap, at Γ, is allowed: its Kane energy 2|p|²/m is 7.33 eV, as a mean over polarisations (7.3 across c and 7.4 along c). That is summed over the 3 transitions within about 0.03 eV of the lowest.", "Up to 13 eV, the mean ε₂, smoothed by 0.1 eV, has peaks of 4.4 at 8.2 eV and 4.8 at 10.6 eV.", "Spin–orbit coupling, which is left out, narrows the least direct gap by 0.17 eV, and may move the onsets by as much."]}, "run_times": {"this_property": ["HSE06 single point (16 atoms, 2×2×2 k-mesh): 13 s on 16 vCPUs (Intel Xeon).", "r²SCAN+rVV10 single point with independent-particle optics (16 atoms, 3×3×3 k-mesh, 164 bands, k·p interpolation between the k-points): 2.4 min on 4 vCPUs (Intel Xeon).", "r²SCAN+rVV10 single point with independent-particle optics (16 atoms, 3×3×3 k-mesh, 1 k-point for the optics, 53 empty bands): 76 s on 4 vCPUs (Intel Xeon).", "Together these used 18 vCPU-minutes."]}}